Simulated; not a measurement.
{"series": "Exchange of H in SiHZ3 with H2O, in the gas", "what_changes": "the ligand Z, which stays", "about": "These values are gathered from the members' own records, and the series may have further members that aren't given here. A pair of members is compared in the methods that have both. The methods disagree on it if two put it in opposite orders, each by more than any stated margin, and it's otherwise too close to tell if one is within that margin. Signs are counted likewise. A percentage is null where the mean size is within the margin. Agreement between methods doesn't show that they're right.", "quantities": [{"quantity": "the reaction's enthalpy at 298 K, in kJ/mol", "methods_and_checks": ["Single points, in Gaussian bases, on PBE0-D3(BJ) structures, with shared vibrational and spin–orbit terms. CCSD(T) is in a triple-zeta basis, with MP2's correction to quadruple zeta. A member may never have been made. The check that follows covers only the members that are marked as within it. On 30 measured exchange enthalpies (nearly all the mean, per ligand, of replacing all of a centre's halides, methyls or hydrides with HF or water), ωB97M-V is off by a mean of 5 kJ/mol (11%), and passes the marks that were set beforehand."], "members": [{"member": "SiH4 (Z = H)", "note": "It's within the check.", "ωB97M-V": -68.2, "PBE0-D3(BJ)": -60.8, "r²SCAN-D4": -71.6, "ωB97M(2)": -67.7, "CCSD(T)": -69.5}, {"member": "SiHMe3 (Z = Me)", "note": "It's within the check.", "ωB97M-V": -91.5, "PBE0-D3(BJ)": -83.0, "r²SCAN-D4": -95.7, "ωB97M(2)": -90.2, "CCSD(T)": -91.7}, {"member": "SiHCl3 (Z = Cl)", "note": "It's within the check.", "ωB97M-V": -94.9, "PBE0-D3(BJ)": -86.8, "r²SCAN-D4": -100.4, "ωB97M(2)": -93.9, "CCSD(T)": -95.0}, {"member": "SiH(NMe2)3 (Z = NMe2, dimethylamido)", "note": "It's within the check.", "ωB97M-V": -104.6, "PBE0-D3(BJ)": -95.5, "r²SCAN-D4": -108.7, "ωB97M(2)": -102.3, "CCSD(T)": -104.7}], "agreement": {"margin": 4.0, "all methods": {"on_each_member's_sign": {"agree": 4, "disagree": 0}, "on_each_pair's_order": {"agree": 5, "disagree": 0, "too_close_to_tell": 1}}, "PBE0-D3(BJ) against ωB97M-V": {"on_each_member's_sign": {"agree": 4, "disagree": 0}, "on_each_pair's_order": {"agree": 5, "disagree": 0, "too_close_to_tell": 1}, "mean_difference": 8.28, "mean_absolute_difference_as_percent_of_the_mean_size": 9.2, "mean_absolute_difference_in_changes_between_members_as_percent_of_their_mean_size": 4.9}, "r²SCAN-D4 against ωB97M-V": {"on_each_member's_sign": {"agree": 4, "disagree": 0}, "on_each_pair's_order": {"agree": 5, "disagree": 0, "too_close_to_tell": 1}, "mean_difference": -4.3, "mean_absolute_difference_as_percent_of_the_mean_size": 4.8, "mean_absolute_difference_in_changes_between_members_as_percent_of_their_mean_size": 5.7}, "ωB97M(2) against ωB97M-V": {"on_each_member's_sign": {"agree": 4, "disagree": 0}, "on_each_pair's_order": {"agree": 5, "disagree": 0, "too_close_to_tell": 1}, "mean_difference": 1.27, "mean_absolute_difference_as_percent_of_the_mean_size": 1.4, "mean_absolute_difference_in_changes_between_members_as_percent_of_their_mean_size": 5.1}, "CCSD(T) against ωB97M-V": {"on_each_member's_sign": {"agree": 4, "disagree": 0}, "on_each_pair's_order": {"agree": 5, "disagree": 0, "too_close_to_tell": 1}, "mean_difference": -0.425, "mean_absolute_difference_as_percent_of_the_mean_size": 0.5, "mean_absolute_difference_in_changes_between_members_as_percent_of_their_mean_size": 3.3}}}, {"quantity": "the saddle point's enthalpy over the separate reactants at 298 K, in kJ/mol", "methods_and_checks": ["Single points, in Gaussian bases, on PBE0-D3(BJ) structures, with shared vibrational and spin–orbit terms. CCSD(T) is in a triple-zeta basis, with MP2's correction to quadruple zeta. A member may never have been made. The check that follows covers only the members that are marked as within it. A check on 9 measured activation energies (of β-hydride elimination from alkyls of B, Al and Ga, and of the decay of SiH4, Si2H6 and GeH4) missed its marks, as only 5 gave a saddle in PBE0. With ωB97M-V added for such saddles, 9 of the same cases give one, and ωB97M-V is off by a mean of 10 kJ/mol (6.3%), and most on Si2H6, whose saddle lies under its products. Its changes between like molecules are 83% off, and too few are clear for a verdict. Any complex of the two reactants isn't calculated here. Where a Lewis acid meets a base such as NH3 or H2O, the barrier from their complex can be higher by 100 kJ/mol or more."], "members": [{"member": "SiH4 (Z = H)", "ωB97M-V": 153.6, "PBE0-D3(BJ)": 144.1, "r²SCAN-D4": 138.8, "ωB97M(2)": 161.3, "CCSD(T)": 164.4}, {"member": "SiHMe3 (Z = Me)", "ωB97M-V": 152.8, "PBE0-D3(BJ)": 146.3, "r²SCAN-D4": 139.9, "ωB97M(2)": 160.3, "CCSD(T)": 163.0}, {"member": "SiHCl3 (Z = Cl)", "ωB97M-V": 139.4, "PBE0-D3(BJ)": 130.5, "r²SCAN-D4": 124.5, "ωB97M(2)": 146.6, "CCSD(T)": 150.3}, {"member": "SiH(NMe2)3 (Z = NMe2, dimethylamido)", "ωB97M-V": 140.3, "PBE0-D3(BJ)": 134.9, "r²SCAN-D4": 127.7, "ωB97M(2)": 146.6, "CCSD(T)": 149.1}], "agreement": {"margin": 4.0, "all methods": {"on_each_member's_sign": {"agree": 4, "disagree": 0}, "on_each_pair's_order": {"agree": 4, "disagree": 0, "too_close_to_tell": 2}}, "PBE0-D3(BJ) against ωB97M-V": {"on_each_member's_sign": {"agree": 4, "disagree": 0}, "on_each_pair's_order": {"agree": 4, "disagree": 0, "too_close_to_tell": 2}, "mean_difference": -7.58, "mean_absolute_difference_as_percent_of_the_mean_size": 5.2, "mean_absolute_difference_in_changes_between_members_as_percent_of_their_mean_size": 26.7}, "r²SCAN-D4 against ωB97M-V": {"on_each_member's_sign": {"agree": 4, "disagree": 0}, "on_each_pair's_order": {"agree": 4, "disagree": 0, "too_close_to_tell": 2}, "mean_difference": -13.8, "mean_absolute_difference_as_percent_of_the_mean_size": 9.4, "mean_absolute_difference_in_changes_between_members_as_percent_of_their_mean_size": 16.0}, "ωB97M(2) against ωB97M-V": {"on_each_member's_sign": {"agree": 4, "disagree": 0}, "on_each_pair's_order": {"agree": 4, "disagree": 0, "too_close_to_tell": 2}, "mean_difference": 7.17, "mean_absolute_difference_as_percent_of_the_mean_size": 4.9, "mean_absolute_difference_in_changes_between_members_as_percent_of_their_mean_size": 8.2}, "CCSD(T) against ωB97M-V": {"on_each_member's_sign": {"agree": 4, "disagree": 0}, "on_each_pair's_order": {"agree": 4, "disagree": 0, "too_close_to_tell": 2}, "mean_difference": 10.2, "mean_absolute_difference_as_percent_of_the_mean_size": 6.9, "mean_absolute_difference_in_changes_between_members_as_percent_of_their_mean_size": 12.5}}}]}